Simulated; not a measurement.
{"formula": "Ta2NbSi2", "space_group": "P4/mbm", "property": "relaxed structure and formation energy", "method": {"name": "r²SCAN", "program": "dft", "known_error": "On alloys and other crystals with few anions or none in our tests, it missed measured formation enthalpies by 0.05 eV per atom and volumes by 1.5% on average. Its competing phases and elements may have used any of our builds. Put on one zero, their energies agreed within 0.13 meV per atom in nine of ten, but about one magnetic run in fifty ended in another state."}, "notes": ["A learned potential took the relaxation's first steps, and DFT finished it. No distortion of lower symmetry was looked for, except any that an order of spins or orbitals brings, so the crystal may be unstable against one.", "The values with spin–orbit coupling rest on a further run, with no atom moved. All the others leave it out.", "The hull is built from a list of measured and predicted phases of these elements, in the same method. Most of those were relaxed by a learned potential and then loosely by DFT, which in a few left the potential's cell as it was.", "In our tests the cohesive energies of 22 transition metals missed by 0.4 eV per atom on average, and a compound carries its elements' errors in proportion.", "The states at the Fermi level are averaged over about 0.1 eV.", "The formation energy is relative to bcc Ta, bcc Nb and diamond Si.", "Our list of phases has no other structure of this formula, so none was compared."], "structure": {"cell": {"a": 6.698, "c": 3.504}, "sites": [["Ta", "4g", 0.1706, 0.6706, 0], ["Nb", "2b", 0, 0, 0.5], ["Si", "4h", 0.3723, 0.8723, 0.5]], "relaxed_in": "r²SCAN", "before_relaxation": {"source": "a calculated one from the Alexandria database", "space_group": "P4/mbm", "cell": {"a": 6.736, "c": 3.515}, "sites": [["Ta", "4g", 0.1696, 0.6696, 0], ["Nb", "2b", 0, 0, 0.5], ["Si", "4h", 0.3716, 0.8716, 0.5]]}}, "values": {"formation_energy_eV_per_atom": -0.622, "energy_above_hull_meV_per_atom": 58, "cohesive_energy_eV_per_atom": 6.96, "band_gap_eV": 0.0, "states_at_fermi_level_per_eV_per_atom": 0.61, "unenhanced_sommerfeld_coefficient_mJ_per_K2_per_mol_of_atoms": 1.43, "density_g_per_cm3": 10.8, "volume_Å3_per_atom": 15.72, "magnetic_order": "none", "formation_energy_with_spin_orbit_eV_per_atom": -0.622, "band_gap_with_spin_orbit_eV": 0.0, "states_at_fermi_level_with_spin_orbit_per_eV_per_atom": 0.59, "dimensions_of_bonding": 3, "is_polar": false, "nearest_neighbours_Å": {"Si–Si": 2.42, "Ta–Si": 2.59, "Nb–Si": 2.64}, "neighbours": {"Ta": "6 Si (2 at 2.59 and 4 at 2.67 Å), 4 Nb at 3.04 Å and 7 Ta (1 at 3.23, 2 at 3.50 and 4 at 3.51 Å)", "Nb": "4 Si at 2.64 Å, 8 Ta at 3.04 Å and 2 Nb at 3.50 Å", "Si": "1 Si at 2.42 Å, 6 Ta (2 at 2.59 and 4 at 2.67 Å) and 2 Nb at 2.64 Å"}, "lowest_mixture_of_other_formulas": [{"formula": "Ta5Si3", "space_group": "I4/mcm", "share_of_atoms": 0.571, "formation_energy_eV_per_atom": -0.669, "structure_is_from": "the Materials Project"}, {"formula": "TaNb4Si3", "space_group": "I4/mcm", "share_of_atoms": 0.343, "formation_energy_eV_per_atom": -0.736, "structure_is_from": "our own calculations"}, {"formula": "NbSi2", "space_group": "P6_422", "share_of_atoms": 0.086, "formation_energy_eV_per_atom": -0.535, "structure_is_from": "the Materials Project"}], "energy_above_that_mixture_meV_per_atom": 58}, "notes_on_the_results": {"notes": ["No lower state came from starting with parallel or opposed spins."]}, "run_times": {"relaxation_and_ground_state": ["The learned potential PET-MAD, first guess at the structure, which DFT may not use (10 atoms): 9 s on 4 vCPUs (Intel Xeon).", "r²SCAN single point, 9 runs: from 14 s (10 atoms, 192 k-points, light settings) to 49 s (20 atoms, 96 k-points, spin-polarised, light settings) on 4 vCPUs (Intel Xeon), summing to 4.5 min.", "r²SCAN single point, 2 runs (20 atoms, 96 k-points, spin-polarised, light settings): 13 to 18 s each on 16 vCPUs (Intel Xeon).", "r²SCAN relaxation (10 atoms, 224 k-points, 5 steps): 29 s on 4 vCPUs (Intel Xeon).", "r²SCAN relaxation (10 atoms, 576 k-points, 3 steps): 10 s on 16 vCPUs (Intel Xeon).", "r²SCAN single point with band energies (10 atoms, 300 k-points, bands at 158 k-points): 8 s on 16 vCPUs (Intel Xeon).", "r²SCAN single point with density of states (10 atoms, 108 k-points, 864-point k-mesh for the density of states): 14 s on 4 vCPUs (Intel Xeon).", "r²SCAN+SOC single point with density of states (10 atoms, 108 k-points, 864-point k-mesh for the density of states): 36 s on 16 vCPUs (Intel Xeon).", "Together these used 44 vCPU-minutes."]}}